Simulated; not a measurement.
{"step": "SiBr4* → SiBr3* + Br*", "face": "hexagonal MoSi₂(10-11)", "about": "Part of a network of reactions for the thermal atomic layer deposition of MoSi2 on itself. The slab was cut from the crystal at rev-vdW-DF2's lattice (a = 4.612, c = 6.600 Å), and is 6.8 Å thick, with its lowest 45% of atoms held and Si outermost. In rev-vdW-DF2 it had the lowest surface energy, by only 0.7%, of 24 endings of 6 low-index faces that aren't polar, each in its smallest cell, at chemical potentials midway between those of the film's equilibria with its two neighbouring solids. In rev-vdW-DF2's tests of this slab with Cl, CO and an adatom, a finer k-mesh than the energies' moved an energy of adsorption by up to 0.02 eV (1.5%), a wider cell (where the site was the same) by 0.02 eV (1.3%), and more held layers by 0.03 eV (2.0%), where the percentages are of those energies' mean size. The solid MoSi2 of a cycle's reactions is the usual form, against which this one's static energy is +0.028 eV an atom in rev-vdW-DF2. The film is taken to be this form of the crystal, though it may grow in another, or be amorphous.", "method": "Plane-wave PAW DFT in our DFT code. rev-vdW-DF2 made the structures and vibrations, from starts that learned potentials proposed, and r²SCAN+rVV10, optB88-vdW and RPBE are single points on those structures. optB88-vdW is close kin to rev-vdW-DF2, so their agreement shows little, and RPBE has no dispersion, so it binds large fragments too weakly. A star marks what is adsorbed. Each fragment is alone in its cell on a clean face, where a film that grows is crowded and rough. Energies are electronic, with no zero-point energy unless they say so. The slab is Mo18Si42, with its lowest 27 atoms held, in a cell of 1.07 nm² by 25 Å, with a dipole correction. Its k-mesh is 2×2 shifted for structures and 3×3 for energies, which are extrapolated from a Gaussian smearing of 0.2 eV. Each energy had a search for lower electronic states. rev-vdW-DF2's also tested for a magnet, and the other methods have spin only where it found one. Wavenumbers are with the slab held still, so by the reduced mass the stretch of a bond to one of its atoms is too low, by up to about half where that atom is much the lighter. Reactants and products are each at their lowest found, and apart, from runs that aren't among those timed here. For a metal complex that any cycle doses, a whole silane, H2, O2, O3 and N2O, that is only among the forms in which it lands from the gas. Free molecules and solids were relaxed in rev-vdW-DF2 too, in cells and meshes of their own, and each method has one cutoff for them and the slab. Atoms count as bonded within 1.22 times the sum of their covalent radii plus 0.1 Å, and hollows of different stacking aren't told apart.", "search": "The learned potential PET-MAD began 18 scans and 40 guesses with the bonds half made, and refined the lowest, which it also tried at 24 other places. Another learned potential climbed from 32 copies of the lowest tops. DFT tried 3 of the lowest paths, and a lower one may exist. Moves between sites and conformers are taken to be faster than the step. One calculator jumped between all these structures, which is the likely cause of any warning on its trajectory's energy.", "known_errors": ["Against 15 barriers of small molecules on Ru, Rh, Ir and NiAl, derived from measurements (three are those of functionals that match molecular beams, one of them RPBE), the mean absolute error was 0.41 eV (46% of the mean size) in rev-vdW-DF2, 0.50 (55%) in r²SCAN+rVV10, 0.35 (39%) in optB88-vdW and 0.16 (18%) in RPBE. On average rev-vdW-DF2 put the 7 from the gas 0.56 eV (77%) too low, the 5 splittings on the surface 0.29 eV (31%) too low and the 3 recombinations 0.28 eV (22%) too high. In rev-vdW-DF2, 29 differences between them of over 0.2 eV (0.87 on average) were 58% off, and 86% had the right sign. So rev-vdW-DF2 missed our pass mark (0.2 eV and 25%, with differences under 50% off and 85% right in sign). RPBE met it. Trends between faces are barely tested. No measured case had a halogen, a precursor or a large ligand, or was on Mo or a silicide.", "A random 162 steps were searched again on PET-MAD alone, about three times as hard and from another seed. In rev-vdW-DF2 its top was over 0.1 eV lower (about 14% of a typical barrier) in 24, and that much higher in 11. Only 10 of the lower ones were converged saddles that lead to the products, and those were at most 0.5 eV lower.", "As a test of the program alone, VASP made r²SCAN+rVV10 single points on the same structures for 1099 steps of smaller fragments without spin. Its barriers differed from our DFT code's by a mean 0.004 eV (0.6% of their mean size), and by at most 0.03."], "outcome": "The top is a saddle that was converged on DFT's forces, with a negative curvature along its mode. DFT relaxations from its two sides gave the structures before and after it. Those could stop at 0.05 eV/Å, so either may be a shelf and no true minimum.", "top_above_the_reactants_eV": {"rev-vdW-DF2": 0.52, "r²SCAN+rVV10": 0.68, "optB88-vdW": 0.55, "RPBE": 0.84, "range": "0.32 eV, 49% of their mean size (0.16 eV without RPBE)"}, "top_above_the_free_molecule_eV": {"rev-vdW-DF2": -0.01, "r²SCAN+rVV10": 0.13, "optB88-vdW": -0.11, "RPBE": 1.11, "range": "1.22 eV, 359% of their mean size (0.24 eV without RPBE)", "signs": "differ"}, "reaction_energy_eV": {"rev-vdW-DF2": -1.1, "r²SCAN+rVV10": -1.24, "optB88-vdW": -1.04, "RPBE": -0.34, "range": "0.90 eV, 97% of their mean size (0.20 eV without RPBE)", "signs": "agree"}, "rates": {"about": "By transition-state theory, at kT/h over the highest in free energy of the top and the two sides, with no tunnelling, diffusion or count of equivalent paths. Where two fragments meet, a constant is per site, and is to be multiplied by both coverages. The adsorbate's atoms vibrate harmonically on a rigid slab, with imaginary modes and those under 50 cm⁻¹ raised to that, which understates the entropy of what is loosely bound.", "°C": [200, 300, 400], "forward": {"rev-vdW-DF2_zero_point_change_to_the_top_eV": -0.03, "rev-vdW-DF2_prefactor_over_the_top_at_300_°C_per_s": "6.6e+12", "log10_rate_constant_per_s": {"rev-vdW-DF2": [7.5, 8.5, 9.2], "r²SCAN+rVV10": [5.9, 7.1, 8.0], "optB88-vdW": [7.2, 8.2, 9.0], "RPBE": [4.2, 5.7, 6.8], "range": [3.3, 2.8, 2.4], "range_without_RPBE": [1.6, 1.4, 1.2]}}, "backward": {"rev-vdW-DF2_zero_point_change_to_the_top_eV": -0.01, "rev-vdW-DF2_prefactor_over_the_top_at_300_°C_per_s": "1.3e+13", "log10_rate_constant_per_s": {"rev-vdW-DF2": [-4.1, -1.1, 1.1], "r²SCAN+rVV10": [-7.2, -3.6, -1.1], "optB88-vdW": [-3.7, -0.8, 1.3], "RPBE": [0.7, 2.9, 4.4], "range": [7.9, 6.5, 5.5], "range_without_RPBE": [3.5, 2.8, 2.4]}}, "from_the_gas": {"about": "Of an ideal gas that is trapped at every collision, and then either leaves or takes this step, on 15 sites a nm².", "collisions_per_site_and_s_at_10_Pa": [4300.0, 3900.0, 3600.0], "log10_chance_per_collision": {"rev-vdW-DF2": [-4.1, -3.9, -3.7], "r²SCAN+rVV10": [-5.6, -5.1, -4.8], "optB88-vdW": [-3.0, -3.0, -3.0], "RPBE": [-16.0, -13.7, -12.1], "range": [13.0, 10.7, 9.1], "range_without_RPBE": [2.6, 2.1, 1.8]}}}, "in_rev-vdW-DF2": {"apart": {"SiBr4*": "no bond to the slab", "Br*": "Br to 1 Mo and 1 Si", "SiBr3*": "Si to 1 Si; Br to 1 Mo and 1 Si"}, "along_the_path": {"before": {"eV_against_the_top_on_the_structures_mesh": -0.49, "parting_Br1–Si2_Å": 2.22, "bonded": "no bond to the slab"}, "top": {"eV_against_the_top_on_the_structures_mesh": 0.0, "parting_Br1–Si2_Å": 2.58, "bonded": "Br to 1 Mo and 1 Si"}, "after": {"eV_against_the_top_on_the_structures_mesh": -1.45, "parting_Br1–Si2_Å": 4.0, "bonded": "Br to 1 Mo and 1 Si; Si to 2 Si"}}, "at_the_top": {"bonds_to_the_slab_Å": {"Br1–Si(s)": [2.67], "Br1–Mo(s)": [2.79]}, "own_bonds_Å": {"Br1–Si2": 2.58, "Si2–Br3": 2.24, "Si2–Br4": 2.25, "Si2–Br5": 2.29}, "bader_charge_e": -0.4, "bader_charges_e": {"Br1": -0.42, "Si2": 1.82, "Br3": -0.61, "Br4": -0.6, "Br5": -0.59}, "work_function_eV": {"clean": 5.07, "with_it": 5.22}, "d_band_centre_of_the_bonded_atoms_when_clean_eV": -0.1, "largest_move_of_a_slab_atom_Å": 0.76, "wavenumbers_cm-1": "39i 16 20 29 44 47 56 80 87 104 125 147 322 404 416", "structure_Å": "Br1 0.00 0.00 1.47; Si2 1.75 1.02 3.07; Br3 1.41 -0.32 4.84; Br4 1.61 3.13 3.82; Br5 3.89 0.62 2.36; Mo(s) 0.64 0.62 -1.17; Si(s) -2.13 -0.98 0.21"}}, "notes": ["SiBr4* is taken as it lands from the gas, with no full bond from its Si to the slab. A form with one may be much lower, and may be the one in which it lands on another face.", "In RPBE the reactant lies above the free molecule at this structure, so that method's rates here mean little."], "doubts": ["Some of these results are doubtful; see the notes after them."], "notes_on_the_results": {"doubts": ["Br* moves an atom of the slab by 0.8 Å, so it doesn't simply lie on the face as that was cut.", "SiBr3* moves an atom of the slab by 1.1 Å, so it doesn't simply lie on the face as that was cut.", "The top moves an atom of the slab by 0.76 Å, so it doesn't simply lie on the face as that was cut."]}, "run_times": ["a search for a fragment's poses with the learned potential PET-MAD (65 atoms): 374 s on 16 vCPUs (Intel Xeon).", "a search for a step's saddles with the learned potential PET-MAD (65 atoms): 880 s on 16 vCPUs (AMD EPYC).", "rev-vdW-DF2 search for a saddle and its ends in our DFT code, with the learned potential PET-MAD choosing the steps (65 atoms): 856 s on 16 vCPUs (Intel Xeon).", "rev-vdW-DF2 relaxation of a slab in our DFT code (60 atoms): 35 s on 16 vCPUs (Intel Xeon).", "rev-vdW-DF2 single point on a slab in our DFT code, with a search for lower electronic states, 3 runs (60 to 65 atoms): 21 to 367 s each on 16 vCPUs (AMD EPYC, Intel Xeon).", "r²SCAN+rVV10 single point on a slab in our DFT code, with a search for lower electronic states, 2 runs (60 to 65 atoms): 72 to 94 s each on 16 vCPUs (AMD EPYC, Intel Xeon).", "optB88-vdW single point on a slab in our DFT code, with a search for lower electronic states, 2 runs (60 to 65 atoms): 38 to 39 s each on 16 vCPUs (Intel Xeon).", "RPBE single point on a slab in our DFT code, with a search for lower electronic states, 2 runs (60 to 65 atoms): 33 to 40 s each on 16 vCPUs (Intel Xeon).", "searches for saddles and their ends with a learned potential, and not DFT (65 atoms): 24 s on one shared H100.", "rev-vdW-DF2 force constants of an adsorbate by finite differences in our DFT code (65 atoms): 241 s on 16 vCPUs (AMD EPYC)."]}